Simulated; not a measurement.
{"formula": "Sc2NiIr5B2", "space_group": "P4/mbm", "property": "Bader charges", "method": {"name": "r²SCAN, with Bader's analysis of the density", "program": "our DFT code", "known_error": "In our tests on over 100 crystals, our DFT code's and VASP's mean charges of an element differed by 0.01 e in the median, and by about 0.3 e at most, in perchlorates, where our DFT code's match a calculation with all the electrons."}, "notes": ["Sites are numbered by element in the order of the structure's list, and are given only where an element's atoms differ by 0.05 e or more.", "A Bader charge is not an oxidation state: in a salt it's usually smaller, and in an alloy it also counts how the atoms share the space.", "Our own script averages the atoms' charges, and gives any maximum of the density on a bond between two like atoms of a non-metal or metalloid to those atoms.", "Electrons between the atoms, as in an electride, count as an atom's unless the density has a maximum there.", "The values leave out spin–orbit coupling.", "The remaining notes are on the crystal's structure and ground state.", "r²SCAN can give a metal moments that are too large, or that the real one lacks, and can choose the wrong order."], "values": {"mean_charges_e": {"Sc": 1.68, "Ni": 0.27, "Ir": -0.75, "B": 0.08}, "charges_of_unlike_sites_e": {"Ir1": -0.7, "Ir2": -0.77}, "mean_basin_volumes_Å3": {"Sc": 9.2, "Ni": 10.3, "Ir": 17.8, "B": 6.4}}, "structure": {"cell": {"a": 9.354, "c": 2.988}, "sites": [["Sc", "4g", 0.1766, 0.6766, 0], ["Ni", "2a", 0, 0, 0], ["Ir", "2c", 0, 0.5, 0.5], ["Ir", "8j", 0.0693, 0.2147, 0.5], ["B", "4g", 0.3734, 0.8734, 0]], "relaxed_in": "r²SCAN", "starting_structure": "a calculated one from the Materials Project"}, "ground_state": {"method": "r²SCAN", "program": "our DFT code", "energy_above_hull_meV_per_atom": 28, "magnetic_order": "antiferromagnetic"}, "run_times": {"this_property": ["Our DFT code, r²SCAN single point with Bader charges (40 atoms, 200 k-points, spin-polarised): 3.1 min on 16 vCPUs (AMD EPYC)."]}}